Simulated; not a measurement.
{"formula": "Ca3Th2UN6", "space_group": "C2/m", "property": "electric field gradients and quadrupole couplings", "method": {"name": "r²SCAN", "program": "dft", "known_error": "In our tests on 74 crystals, none a known magnet or with a U, 83 quadrupole couplings lay typically 10% from the measured ones, but small ones can be far off, and in four salts with nearly degenerate d orbitals Fe's Mössbauer splittings were mostly 1.6 to 3 times too large."}, "notes": ["The gradients are for atoms at rest. Vzz is the tensor's principal value of largest size. A coupling is the size of eQVzz/h, for the isotope's tabulated quadrupole moment Q (Stone, IAEA, INDC(NDS)-0833, 2021). A site's number counts its element's sites in the structure's order.", "Spin–orbit coupling is left out, which can move the gradients at and beside Th and U. In our tests it moved some heavy elements' by next to nothing, and Bi's in Bi₂Se₃ by over half.", "We haven't compared a gradient at Th with measurement, so the known error doesn't cover it.", "The gradients are those of the magnetic state, whose order, uneven filling of the orbitals or slight distortion can give a site a gradient or an asymmetry that the structure's symmetry forbids. Where it makes a site's atoms differ, the largest is given. An NQR line leaves out the hyperfine field of that order, which would split it.", "The remaining notes are on the crystal's structure and ground state.", "A partly filled 5f shell has several states in r²SCAN, and a calculation can end in one that is up to 0.1 eV per atom above the lowest, with another gap and another ranking of the magnetic orders. In our tests, r²SCAN's volumes for metals with moments on uranium ran from 4% too small to 7% too large. In our tests against measurement, r²SCAN bound U₂N₃ too strongly, by 0.12 to 0.15 eV per atom, though it had UN's formation energy right.", "r²SCAN can give a metal moments that are too large, or that the real one lacks, and can choose the wrong order."], "caution": "Some of these results are doubtful; see the notes after them.", "structure": {"cell": {"a": 6.236, "b": 10.816, "c": 6.092, "beta": 109.92}, "sites": [["Ca", "2a", 0, 0, 0], ["Ca", "4g", 0, 0.3377, 0], ["Th", "4h", 0, 0.167, 0.5], ["U", "2d", 0, 0.5, 0.5], ["N", "4i", 0.2593, 0, 0.7175], ["N", "8j", 0.2304, 0.3433, 0.7213]], "relaxed_in": "r²SCAN", "starting_structure": "a calculated one from the Alexandria database"}, "values": {"sites": {"Ca1": {"Vzz_1e21_V_per_m2": 2.56, "asymmetry": 0.94, "isotope": "43Ca", "quadrupole_coupling_size_MHz": 2.52, "highest_NQR_line_MHz": 0.489}, "Ca2": {"Vzz_1e21_V_per_m2": -1.81, "asymmetry": 0.07, "isotope": "43Ca", "quadrupole_coupling_size_MHz": 1.78, "highest_NQR_line_MHz": 0.382}, "Th": {"Vzz_1e21_V_per_m2": 38.3, "asymmetry": 0.05, "isotope": "229Th", "quadrupole_coupling_size_MHz": 2883, "highest_NQR_line_MHz": 865}, "U": {"Vzz_1e21_V_per_m2": null}, "N1": {"Vzz_1e21_V_per_m2": 0.95, "asymmetry": 0.35, "Vzz_axis": "along c", "isotope": "14N", "quadrupole_coupling_size_MHz": 0.468, "highest_NQR_line_MHz": 0.392}, "N2": {"Vzz_1e21_V_per_m2": 1.2, "asymmetry": 0.19, "isotope": "14N", "quadrupole_coupling_size_MHz": 0.595, "highest_NQR_line_MHz": 0.475}}}, "ground_state": {"method": "r²SCAN", "program": "dft", "energy_above_hull_meV_per_atom": 37, "magnetic_order": "antiferromagnetic"}, "notes_on_the_results": {"notes": ["In 10²¹ V/m², Vzz comes out as +21.8 (asymmetry 0.16) at U. That isn't given as a value, since the f shell may be partly filled, and this calculation can't be relied on for which of its orbitals are filled.", "By Löwdin's projections, N1's p orbital along the axis of Vzz holds 1.37 electrons, and the two across it 1.39 each on average; N2's p orbital along the axis of Vzz holds 1.36 electrons, and the two across it 1.39 each on average. These counts move charge from anions to cations, so they compare only between sites with like neighbours, and to about 0.03 electron. In our tests an imbalance of under 0.2 electron followed the gradient poorly.", "At Ca1, Ca2 and Th, a coarser mesh of k-points may change the gradient by up to a quarter, or by 0.04 × 10²¹ V/m² where it is small.", "Where the asymmetry is near 1, Vzz's sign and axis say little.", "The remaining notes are on the crystal's structure and ground state.", "The ground state's moments on uranium are the spins alone, without the orbital moments that spin–orbit coupling brings. The real moments on uranium, and their order, may be quite different, and in many such metals they vanish.", "The ground state's Fermi level lies about 0.5 eV above a gap of about 0.6 eV, with 2 electrons between them for every 24 atoms. DFT can miss strong correlation in the 5f bands of uranium, so the real states at the Fermi level may be quite different."]}, "run_times": {"this_property": ["r²SCAN single point with electric field gradients, 2 runs (24 atoms, spin-polarised): 4.5 min (256 k-points) and 13 min (550 k-points) on 16 vCPUs (Intel Xeon).", "r²SCAN single point (24 atoms, 256 k-points, spin-polarised): 5.0 min on 16 vCPUs (Intel Xeon).", "Together these used 6.0 vCPU-hours."]}}